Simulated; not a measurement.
{"formula": "Al3Si2O7(OH)3", "space_group": "P-1", "property": "relaxed structure and formation energy", "method": {"name": "r²SCAN", "program": "dft", "known_error": "On oxides and halides in our tests, it missed measured formation enthalpies by 0.07 eV per atom and volumes by 1% on average. Its competing phases and elements may have used any of our builds. Put on one zero, their energies agreed within 0.13 meV per atom in nine of ten, but about one magnetic run in fifty ended in another state."}, "notes": ["The hull is built from a list of measured and predicted phases of these elements, in the same method. Most of those were relaxed by a learned potential and then loosely by DFT, which in a few left the potential's cell as it was.", "A label such as Al1 counts that element's sites, in the structure's order.", "Our list of phases has no other structure of this formula, so none was compared.", "The gap in r²SCAN is typically 20 to 30% too narrow, by our tests."], "structure": {"cell": {"a": 6.096, "b": 7.276, "c": 7.722, "alpha": 64.41, "beta": 88.66, "gamma": 87.02}, "sites": [["Al", "2i", 0.1472, 0.1512, 0.3963], ["Al", "2i", 0.2849, 0.2526, 0.0082], ["Al", "2i", 0.3519, 0.3489, 0.6059], ["H", "2i", 0.1108, 0.5017, 0.1292], ["H", "2i", 0.1979, 0.7668, 0.0127], ["H", "2i", 0.3804, 0.996, 0.8688], ["Si", "2i", 0.1413, 0.7781, 0.2944], ["Si", "2i", 0.3655, 0.7258, 0.7102], ["O", "2i", 0.0697, 0.756, 0.0983], ["O", "2i", 0.0716, 0.282, 0.5636], ["O", "2i", 0.1387, 0.3609, 0.153], ["O", "2i", 0.1587, 0.888, 0.6035], ["O", "2i", 0.2115, 0.011, 0.232], ["O", "2i", 0.2968, 0.4902, 0.772], ["O", "2i", 0.3418, 0.6105, 0.3976], ["O", "2i", 0.3601, 0.1381, 0.8473], ["O", "2i", 0.4265, 0.2174, 0.4404], ["O", "2i", 0.4336, 0.7526, 0.8999]], "relaxed_in": "r²SCAN", "before_relaxation": {"source": "a measured one from the Crystallography Open Database", "space_group": "P1", "cell": {"a": 6.088, "b": 7.283, "c": 7.723, "alpha": 64.29, "beta": 88.85, "gamma": 87.11}, "sites": [["Al", "1a", 0, 0, 0], ["Al", "1a", 0.0653, 0.095, 0.5996], ["Al", "1a", 0.2049, 0.1966, 0.214], ["Al", "1a", 0.4995, 0.4986, 0.0061], ["Al", "1a", 0.6335, 0.6004, 0.6148], ["Al", "1a", 0.7038, 0.698, 0.2121], ["H", "1a", 0.1673, 0.5889, 0.5764], ["H", "1a", 0.3558, 0.7589, 0.785], ["H", "1a", 0.3639, 0.9378, 0.431], ["H", "1a", 0.5514, 0.0985, 0.6383], ["H", "1a", 0.8546, 0.2607, 0.7869], ["H", "1a", 0.8664, 0.4358, 0.4276], ["Si", "1a", 0.2136, 0.5657, 0.3148], ["Si", "1a", 0.4939, 0.1215, 0.9032], ["Si", "1a", 0.7177, 0.074, 0.32], ["Si", "1a", 0.9867, 0.6231, 0.8995], ["O", "1a", 0.0016, 0.2124, 0.759], ["O", "1a", 0.014, 0.7335, 0.2066], ["O", "1a", 0.0616, 0.8544, 0.8339], ["O", "1a", 0.1491, 0.3336, 0.3761], ["O", "1a", 0.1949, 0.4582, 0.9984], ["O", "1a", 0.2226, 0.9874, 0.4576], ["O", "1a", 0.2845, 0.061, 0.0427], ["O", "1a", 0.2935, 0.5901, 0.5073], ["O", "1a", 0.4277, 0.6258, 0.169], ["O", "1a", 0.4291, 0.1031, 0.7034], ["O", "1a", 0.5007, 0.7119, 0.7609], ["O", "1a", 0.5128, 0.2341, 0.2059], ["O", "1a", 0.5712, 0.3539, 0.8406], ["O", "1a", 0.6534, 0.8361, 0.3766], ["O", "1a", 0.6968, 0.9545, 0.0015], ["O", "1a", 0.7233, 0.4876, 0.4537], ["O", "1a", 0.7834, 0.5548, 0.0552], ["O", "1a", 0.7881, 0.0896, 0.5124], ["O", "1a", 0.9198, 0.5865, 0.7119], ["O", "1a", 0.9299, 0.1201, 0.174]]}}, "values": {"formation_energy_eV_per_atom": -2.661, "energy_above_hull_meV_per_atom": 11, "cohesive_energy_eV_per_atom": 5.75, "band_gap_eV": 6.53, "gap_is_direct": false, "least_direct_gap_eV": 6.68, "density_g_per_cm3": 3.23, "volume_Å3_per_atom": 8.57, "magnetic_order": "none", "dimensions_of_bonding": 3, "is_polar": false, "nearest_neighbours_Å": {"H–O": 0.97, "Si–O": 1.62, "Al–O": 1.81}, "neighbours": {"Al1 and Al3": "6 O at 1.83 to 1.97 Å [AlO₆ octahedron, angles 77 to 104°]", "Al2": "6 O (5 at 1.81 to 1.92 and 1 at 2.34 Å) [AlO₆ octahedron, uneven bonds, angles 78 to 100°]", "H1": "1 O at 0.97 Å, facing 1 O at 1.77 Å (O–H···O 176°)", "H2 and H3": "1 O at 0.98 to 1.00 Å, facing 1 O at 1.68 to 1.70 Å (O–H···O 170 to 176°)", "Si1 and Si2": "4 O at 1.62 to 1.66 Å [SiO₄ tetrahedron, angles 106 to 113°]", "O1": "1 H at 1.00 Å, 1 Si at 1.66 Å and 1 Al at 2.34 Å (Si–O–Al 128°)", "O2, O4, O5, O6, O7 and O9": "1 Si at 1.63 to 1.65 Å and 2 Al at 1.87 to 1.97 Å", "O3 and O8": "1 H at 0.97 to 0.98 Å and 2 Al at 1.81 to 1.84 Å (Al–O–Al 104 to 105°)", "O10": "1 Si at 1.62 Å and 1 Al at 1.86 Å (Si–O–Al 128°)"}, "shortest_distances_of_other_pairs_Å": {"Al–Al": 2.8, "Al–Si": 3.13, "Si–Si": 3.38}, "lowest_mixture_of_other_formulas": [{"formula": "AlO(OH)", "space_group": "Pnma", "share_of_atoms": 0.667, "formation_energy_eV_per_atom": -2.498, "structure_is_from": "the Materials Project"}, {"formula": "SiO2", "space_group": "P3_221", "share_of_atoms": 0.333, "formation_energy_eV_per_atom": -3.021, "structure_is_from": "the Materials Project"}], "energy_above_that_mixture_meV_per_atom": 11}, "measured": ["The calculation began from the structure of COD 9005288 (Daniels and Wunder, European Journal of Mineralogy 8, 1283, 1996).", "Measured on Al3Si2O7(OH)3 (phase pi): density 3.23 g/cm³."], "notes_on_the_results": {"notes": ["DFT reaches this structure both by itself and after a learned potential has taken the relaxation's first steps. No distortion of lower symmetry was looked for, except any that an order of spins or orbitals brings, so the crystal may be unstable against one.", "The crystal's relaxation began in space group P1 with 36 atoms in the primitive cell, and ended within 0.03 Å of the higher symmetry of space group P-1.", "Through their 6 O, Al1 and Al3 each share edges with 3 Al, and corners with 5 Si. Through its 6 O, Al2 shares edges with 2 Al, and corners with 4 Si. Through its 4 O, each Si shares corners with 7 Al.", "The formation energy is relative to fcc Al, H₂ molecules, diamond Si and O₂ molecules.", "The relaxed crystal is itself among the listed phases, one from the Materials Project, and the Materials Project or the COD lists a sample in that entry's space group, which needn't be the relaxed crystal's.", "No moments survive from a start with parallel spins.", "The band gap is indirect, from the zone-boundary point k = (0.5, 0.5, 0.5) to Γ. The least direct gap lies at Γ. Here k is in the reciprocal axes of the conventional cell."]}, "run_times": {"relaxation_and_ground_state": ["The learned potential PET-MAD, first guess at the structure, which DFT may not use (36 atoms): 21 s on 4 vCPUs (Intel Xeon).", "r²SCAN single point, 2 runs (36 atoms, 36 k-points, spin-polarised): 18 to 20 s each on 16 vCPUs (AMD EPYC).", "r²SCAN relaxation, 3 runs (36 atoms): from 20 s (120 k-points, 2 steps) to 26 s (24 k-points, 10 steps) on 16 vCPUs (AMD EPYC), summing to 68 s.", "r²SCAN single point with band energies, 3 runs (36 atoms, 36 k-points): from 12 s (bands at 17 k-points) to 37 s (bands at 146 k-points) on 16 vCPUs (AMD EPYC), summing to 65 s.", "Together these used 47 vCPU-minutes."]}}